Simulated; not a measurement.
{"formula": "Ba2Ni3F10", "space_group": "C2/m", "property": "a calculation that gave no result", "of": {"calculation": "the dielectric response"}, "method": {"name": "the dielectric response, for the crystal as relaxed in r²SCAN+U (U = 2.4 eV on Ni)", "program": "dft"}, "notes": ["Perturbation theory here doesn't take r²SCAN+U with spin. So this calculation moves atoms for the vibrations and the Born charges, and takes the electronic permittivity from HSE06, or failing that from PBEsol. It also repeats the whole in PBEsol, for comparison.", "The remaining notes are on the crystal's structure and ground state.", "In our tests on five chlorides and bromides, the gap in r²SCAN with a U was up to 1.5 eV too narrow. We have tested no fluoride, whose gap may be several eV too narrow.", "r²SCAN+U can choose the wrong magnetic order, or give one to a crystal that really has none."], "structure": {"cell": {"a": 18.574, "b": 5.948, "c": 7.811, "beta": 111.76}, "sites": [["Ba", "4i", 0.1146, 0, 0.7213], ["Ba", "4i", 0.2181, 0, 0.3145], ["Ni", "4g", 0, 0.2465, 0], ["Ni", "4i", 0.3225, 0, 0.9811], ["Ni", "4i", 0.4258, 0, 0.5398], ["F", "4e", 0.25, 0.25, 0], ["F", "4h", 0, 0.2729, 0.5], ["F", "4i", 0.0171, 0, 0.1839], ["F", "4i", 0.2631, 0, 0.7155], ["F", "4i", 0.3669, 0, 0.2565], ["F", "4i", 0.4798, 0, 0.8155], ["F", "8j", 0.1119, 0.2408, 0.0293], ["F", "8j", 0.1492, 0.2609, 0.4741]], "relaxed_in": "r²SCAN+U (U = 2.4 eV on Ni)", "starting_structure": "a measured one from the Crystallography Open Database"}, "ground_state": {"method": "r²SCAN+U", "program": "dft", "energy_above_hull_meV_per_atom": 0, "magnetic_order": "antiferromagnetic"}, "notes_on_the_results": {"notes": ["It was stopped before it finished."]}, "run_times": {"this_calculation": ["r²SCAN+U finite-difference Γ-point phonons with their ground state, unfinished (60 atoms, 16 k-points, spin-polarised): 5.0 h on 16 vCPUs (AMD EPYC)."]}}